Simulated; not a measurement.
{"series": "The ions of ScCp₃₋ₙHₙ, in the gas", "what_changes": "the number of Cp ligands that H replaces, n", "about": "These values are gathered from the members' own records, and the series may have further members that aren't given here. A pair of members is compared in the methods that have both. The methods disagree on it if two put it in opposite orders, each by more than any stated margin, and it's otherwise too close to tell if one is within that margin. Signs are counted likewise. A percentage is null where the mean size is within the margin. Agreement between methods doesn't show that they're right.", "quantities": [{"quantity": "the vertical ionisation energy, in eV", "methods_and_checks": ["Single points in PySCF, in a triple-zeta basis with diffuse functions (quadruple zeta for CCSD(T)), on ωB97X-D3(BJ) structures, with a shared spin–orbit shift and, unless the value is vertical, zero-point energy. A member may never have been made. The check that follows covers only the members that are marked as within it. On 24 measured vertical ionisation energies of transition metals' compounds (d⁰ and d¹⁰ halides and oxides, metallocenes and two carbonyls), ωB97M-V is off by a mean of 0.22 eV (2.3%), which passes the limit of 5% that was set beforehand, as do its trends."], "members": [{"member": "ScCp3", "ωB97M-V": 6.96, "PBE0-D3(BJ)": 6.64, "r²SCAN-D4": 6.52, "B2GP-PLYP-D3(BJ)": 6.73}, {"member": "ScCp2H", "ωB97M-V": 8.59, "PBE0-D3(BJ)": 8.32, "r²SCAN-D4": 8.24, "B2GP-PLYP-D3(BJ)": 8.38}, {"member": "ScH3", "ωB97M-V": 10.1, "PBE0-D3(BJ)": 9.81, "r²SCAN-D4": 9.69, "B2GP-PLYP-D3(BJ)": 10.01, "CCSD(T)": 10.13}], "agreement": {"margin": 0.05, "all methods": {"on_each_member's_sign": {"agree": 3, "disagree": 0}, "on_each_pair's_order": {"agree": 3, "disagree": 0}}, "PBE0-D3(BJ) against ωB97M-V": {"on_each_member's_sign": {"agree": 3, "disagree": 0}, "on_each_pair's_order": {"agree": 3, "disagree": 0}, "mean_difference": -0.293, "mean_absolute_difference_as_percent_of_the_mean_size": 3.4, "mean_absolute_difference_in_changes_between_members_as_percent_of_their_mean_size": 1.6}, "r²SCAN-D4 against ωB97M-V": {"on_each_member's_sign": {"agree": 3, "disagree": 0}, "on_each_pair's_order": {"agree": 3, "disagree": 0}, "mean_difference": -0.4, "mean_absolute_difference_as_percent_of_the_mean_size": 4.7, "mean_absolute_difference_in_changes_between_members_as_percent_of_their_mean_size": 2.9}, "B2GP-PLYP-D3(BJ) against ωB97M-V": {"on_each_member's_sign": {"agree": 3, "disagree": 0}, "on_each_pair's_order": {"agree": 3, "disagree": 0}, "mean_difference": -0.177, "mean_absolute_difference_as_percent_of_the_mean_size": 2.1, "mean_absolute_difference_in_changes_between_members_as_percent_of_their_mean_size": 4.5}}}, {"quantity": "the adiabatic ionisation energy, in eV", "methods_and_checks": ["Single points in PySCF, in a triple-zeta basis with diffuse functions (quadruple zeta for CCSD(T)), on ωB97X-D3(BJ) structures, with a shared spin–orbit shift and, unless the value is vertical, zero-point energy. A member may never have been made. Each ion has the lowest form that any start reached. Other isomers weren't searched for, and may lie lower. The check that follows covers only the members that are marked as within it. On 23 measured adiabatic ionisation energies of transition metals' compounds (small oxides, carbonyls, Cp compounds and three monofluorides), ωB97M-V is off by a mean of 0.22 eV (2.9%), which passes the limit of 5% that was set beforehand, as do its trends."], "members": [{"member": "ScCp3", "ωB97M-V": 6.81, "PBE0-D3(BJ)": 6.52, "r²SCAN-D4": 6.43, "B2GP-PLYP-D3(BJ)": 6.6}, {"member": "ScCp2H", "note": "ScCp2H⁺ has 1 new C–H contact at a bonding distance (1.14 Å). So this value isn't comparable with an intact ion's.", "ωB97M-V": 7.0, "PBE0-D3(BJ)": 6.76, "r²SCAN-D4": 6.76, "B2GP-PLYP-D3(BJ)": 7.02}, {"member": "ScH3", "note": "ScH3⁺ has 1 new H–H contact at a bonding distance (0.76 Å). So this value isn't comparable with an intact ion's.", "ωB97M-V": 7.25, "PBE0-D3(BJ)": 7.2, "r²SCAN-D4": 7.27, "B2GP-PLYP-D3(BJ)": 7.29, "CCSD(T)": 7.48}], "agreement": {"margin": 0.05, "all methods": {"on_each_member's_sign": {"agree": 3, "disagree": 0}, "on_each_pair's_order": {"agree": 3, "disagree": 0}}, "PBE0-D3(BJ) against ωB97M-V": {"on_each_member's_sign": {"agree": 3, "disagree": 0}, "on_each_pair's_order": {"agree": 3, "disagree": 0}, "mean_difference": -0.193, "mean_absolute_difference_as_percent_of_the_mean_size": 2.8, "mean_absolute_difference_in_changes_between_members_as_percent_of_their_mean_size": 54.5}, "r²SCAN-D4 against ωB97M-V": {"on_each_member's_sign": {"agree": 3, "disagree": 0}, "on_each_pair's_order": {"agree": 3, "disagree": 0}, "mean_difference": -0.2, "mean_absolute_difference_as_percent_of_the_mean_size": 3.0, "mean_absolute_difference_in_changes_between_members_as_percent_of_their_mean_size": 90.9}, "B2GP-PLYP-D3(BJ) against ωB97M-V": {"on_each_member's_sign": {"agree": 3, "disagree": 0}, "on_each_pair's_order": {"agree": 3, "disagree": 0}, "mean_difference": -0.05, "mean_absolute_difference_as_percent_of_the_mean_size": 1.3, "mean_absolute_difference_in_changes_between_members_as_percent_of_their_mean_size": 56.8}}}, {"quantity": "the adiabatic electron affinity, in eV", "methods_and_checks": ["Single points in PySCF, in a triple-zeta basis with diffuse functions (quadruple zeta for CCSD(T)), on ωB97X-D3(BJ) structures, with a shared spin–orbit shift and, unless the value is vertical, zero-point energy. A member may never have been made. Each ion has the lowest form that any start reached. Other isomers weren't searched for, and may lie lower. The check that follows covers only the members that are marked as within it. On 36 measured adiabatic electron affinities of transition metals' compounds (mostly oxides and carbonyls, with only two halides), ωB97M-V is off by a mean of 0.20 eV (9.8%), which passes the limit of 12% that was set beforehand, as do its trends."], "members": [{"member": "ScCp3", "ωB97M-V": 0.66, "PBE0-D3(BJ)": 0.6, "r²SCAN-D4": 0.67, "B2GP-PLYP-D3(BJ)": 0.44}, {"member": "ScCp2H", "ωB97M-V": 0.3, "PBE0-D3(BJ)": 0.31, "r²SCAN-D4": 0.42, "B2GP-PLYP-D3(BJ)": 0.18}, {"member": "ScH3", "ωB97M-V": 0.9, "PBE0-D3(BJ)": 0.94, "r²SCAN-D4": 1.0, "B2GP-PLYP-D3(BJ)": 0.81, "CCSD(T)": 0.8}], "agreement": {"margin": 0.05, "all methods": {"on_each_member's_sign": {"agree": 3, "disagree": 0}, "on_each_pair's_order": {"agree": 3, "disagree": 0}}, "PBE0-D3(BJ) against ωB97M-V": {"on_each_member's_sign": {"agree": 3, "disagree": 0}, "on_each_pair's_order": {"agree": 3, "disagree": 0}, "mean_difference": -0.00333, "mean_absolute_difference_as_percent_of_the_mean_size": 5.9, "mean_absolute_difference_in_changes_between_members_as_percent_of_their_mean_size": 16.7}, "r²SCAN-D4 against ωB97M-V": {"on_each_member's_sign": {"agree": 3, "disagree": 0}, "on_each_pair's_order": {"agree": 3, "disagree": 0}, "mean_difference": 0.0767, "mean_absolute_difference_as_percent_of_the_mean_size": 12.4, "mean_absolute_difference_in_changes_between_members_as_percent_of_their_mean_size": 18.3}, "B2GP-PLYP-D3(BJ) against ωB97M-V": {"on_each_member's_sign": {"agree": 3, "disagree": 0}, "on_each_pair's_order": {"agree": 3, "disagree": 0}, "mean_difference": -0.143, "mean_absolute_difference_as_percent_of_the_mean_size": 23.1, "mean_absolute_difference_in_changes_between_members_as_percent_of_their_mean_size": 21.7}}}, {"quantity": "the peak of the total cross section for ionisation by electrons, in Å²", "methods_and_checks": ["The binary-encounter-Bethe (BEB) model, on PySCF's Hartree–Fock orbitals with its threshold moved to DFT's ionisation energy, or on G₀W₀'s levels from ωB97X-D3(BJ). Both have core potentials beyond Ne. On 1 measured peak cross section of a transition metal's compound, BEB on Hartree–Fock's levels is off by 0.30 Å² (2.0%), but that is too few to judge."], "members": [{"member": "ScCp3", "BEB on Hartree–Fock's levels": 36.1, "BEB on G₀W₀'s levels": 41.4}, {"member": "ScCp2H", "BEB on Hartree–Fock's levels": 25.6, "BEB on G₀W₀'s levels": 28.5}, {"member": "ScH3", "BEB on Hartree–Fock's levels": 5.88, "BEB on G₀W₀'s levels": 5.87}], "agreement": {"BEB on G₀W₀'s levels against BEB on Hartree–Fock's levels": {"on_each_member's_sign": {"agree": 3, "disagree": 0}, "on_each_pair's_order": {"agree": 3, "disagree": 0}, "mean_difference": 2.73, "mean_absolute_difference_as_percent_of_the_mean_size": 12.1, "mean_absolute_difference_in_changes_between_members_as_percent_of_their_mean_size": 17.6}}}, {"quantity": "the mean static electronic polarisability, in Å³", "methods_and_checks": ["ωB97M-V without its VV10 term, in PySCF, with all electrons in x2c-TZVPPall and diffuse functions. The polarisability is the electronic part alone, from the dipole in small static fields. The check that follows covers only the members that are marked as within it. On 16 measured polarisabilities (of hydrides, halides, three metallocenes and OsO4), ωB97M-V is off by a mean of 0.31 Å³ (3.6%), which passes the limit of 6% that was set beforehand, as do its trends."], "members": [{"member": "ScCp3", "ωB97M-V": 27.8}, {"member": "ScCp2H", "ωB97M-V": 20.3}, {"member": "ScH3", "ωB97M-V": 6.77}]}]}